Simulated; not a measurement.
{"formula": "TiCuSi", "space_group": "Pnma", "property": "vacancy", "of": {"defect": "Cu vacancy", "charge": 0}, "method": {"name": "r²SCAN supercell, relaxed in a fixed cell", "program": "dft", "known_error": "In 25 pure metals the vacancy's energy was 0.3 eV from the measured one on average and up to 1.1 eV off; no alloy or metallic compound was checked, and of magnetic compounds only two oxides, whose O vacancies were 0.3 and 0.9 eV too high."}, "notes": ["It is in a supercell of 48 atoms that repeats every 9.4 Å.", "In the compound the chemical potential of Cu is at most its element's, and wherever it is lower, the vacancy costs less by as much."], "structure": {"cell": {"a": 6.17, "b": 3.732, "c": 7.082}, "sites": [["Ti", "4c", 0.0174, 0.25, 0.1842], ["Cu", "4c", 0.1559, 0.25, 0.5688], ["Si", "4c", 0.2689, 0.25, 0.885]], "relaxed_in": "r²SCAN", "starting_structure": "a calculated one from the Materials Project"}, "values": {"formation_energy_with_its_atom_put_in_its_element_eV": 1.36, "the_same_with_no_atom_moved_eV": 1.54, "element_as": "fcc Cu (space group Fm-3m)", "change_of_net_moment_muB": 0.0}, "ground_state": {"method": "r²SCAN", "program": "dft", "energy_above_hull_meV_per_atom": 0, "magnetic_order": "none"}, "notes_on_the_results": {"notes": ["Relaxing moves the nearest atoms: 4 Si by 0.12 Å inwards on average; 2 Ti by 0.05 Å inwards.", "A learned potential (PET-OMat) gave DFT its first guess, and found no other low minimum by pushing the atoms around this vacancy."]}, "run_times": {"this_property": ["The learned potential PET-OMat, relaxations of a supercell with a vacancy (47 atoms, 1 defect position): 21 s on 16 vCPUs (AMD EPYC).", "r²SCAN relaxation in a fixed cell, 2 runs (3×3×3 k-mesh, 4 steps): 19 s (47 atoms) and 30 s (48 atoms) on 16 vCPUs (AMD EPYC).", "r²SCAN single point, 3 runs (47 atoms): from 45 s (3×3×3 k-mesh, spin-polarised) to 1.9 min (6×6×6 k-mesh) on 16 vCPUs (AMD EPYC), summing to 3.4 min.", "r²SCAN single point (12 atoms, 864 k-points): 17 s on 16 vCPUs (AMD EPYC).", "r²SCAN single point, 2 runs: 17 s (12 atoms, 108 k-points) and 75 s (47 atoms, 3×3×3 k-mesh) on 4 vCPUs (Intel Xeon).", "Together these used 83 vCPU-minutes.", "Its runs, timed or not, include those on the perfect crystal, but not any shared ones behind its element's energy."]}}